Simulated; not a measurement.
{"material": "amorphous Ba₀.₆Si₀.₄O₁.₂N₀.₁₃ on GaSb", "family": "amorphous insulators on silicon, germanium and other cubic channels", "design": {"channel": "GaSb", "host": "Ba", "guest": "Si", "share": 0.4, "nitrogen": 0.1}, "what": "one cell of amorphous Ba₀.₆Si₀.₄O₁.₂N₀.₁₃", "formula": "Ba27N6O54Si18", "method": "Quenched from the melt with the learned potential PET-MAD, which also gave the vibrations, and relaxed with its cell in r²SCAN (our DFT code). The gap with vibrations is from one snapshot, so its difference from the gap at rest is noisy. A gap is at Γ. It passes over one filled level for every 20 anions, and up to as many empty ones that are spread over fewer than ten atoms. The optical permittivity is from r²SCAN in VASP.", "check_against_measurements": {"summary": "This method failed its check, against internal photoemission from one group on 12 channels and photoemission from seven groups on silicon. Between channels, a change in the insulator's conduction edge over the channel's valence edge was 0.68 eV off (root mean square), where 0.5 was allowed and predicting no change gives 0.70. A change of insulator was 0.69 eV off for electrons, against 0.64, and 0.87 for holes, against 0.92. Without silica, both were about twice as far off as predicting no change. Against internal photoemission, the conduction edges of insulators other than silica lay 0.5 eV too low on silicon, on average, and 0.5 eV too high on germanium. Barriers for holes were 0.7 eV too high on average, and Al₂O₃'s and HfO₂'s on silicon 0.9 to 2.3 eV too high. Nine of the alloy channels weren't compared, SiGe among them. The channel's gap, which the barrier for electrons subtracts, is unchecked, as are the density, the permittivity and the bonds.", "properties": {}}, "caveats": ["By our own rule, a cell is partly crystallised if its cations' strongest Bragg peak is over half a perfect crystal's. Glassy ones have 0.15 to 0.4 of it, and some lie between.", "The hybrid's gaps of these glasses can miss those of real films by about 2 eV either way. Silica's is 9.9 eV against a measured 8.9 (Afanas'ev and Stesmans, 2000)."], "quench_ps": 13.8, "partly_crystallised": false, "density_g_cm3": 4.507, "optical_permittivity_zz": 3.047, "gap_ev": {"r2scan": 3.264, "hse06": 4.176, "dielectric_dependent_pbe0": 5.563, "dielectric_dependent_pbe0_with_vibrations": 5.541}, "cations": {"Ba": {"anions_around": 6.185, "median_bond_angstrom": 2.75}, "Si": {"anions_around": 4.0, "median_bond_angstrom": 1.649}}, "largest_force_left_ev_angstrom": 0.053, "structure_from_learned_potential": {"lattice_angstrom": [[12.383, 0.0, 0.0], [0.0, 12.383, 0.0], [0.0, 0.0, 12.383]], "sites_fractional": [["Ba", 0.8578, 0.5621, 0.5268], ["O", 0.2347, 0.9282, 0.6006], ["Ba", 0.5019, 0.4917, 0.9185], ["Si", 0.7061, 0.9341, 0.6675], ["Ba", 0.8048, 0.0846, 0.0712], ["Si", 0.9219, 0.7934, 0.6454], ["O", 0.9489, 0.2408, 0.9931], ["Ba", 0.0523, 0.6669, 0.8488], ["Si", 0.1706, 0.675, 0.3169], ["O", 0.0641, 0.8163, 0.0558], ["Si", 0.672, 0.4192, 0.7239], ["O", 0.1993, 0.347, 0.2139], ["N", 0.4646, 0.0631, 0.3613], ["O", 0.6609, 0.6126, 0.4265], ["O", 0.9068, 0.6741, 0.6957], ["O", 0.5738, 0.1361, 0.9745], ["O", 0.6405, 0.8794, 0.5691], ["Ba", 0.243, 0.1189, 0.4546], ["O", 0.1184, 0.6, 0.2198], ["N", 0.0815, 0.6949, 0.4191], ["Si", 0.3698, 0.7128, 0.834], ["Ba", 0.9321, 0.03, 0.7709], ["O", 0.9164, 0.5854, 0.9732], ["Ba", 0.4721, 0.8581, 0.3087], ["Ba", 0.5003, 0.9353, 0.9456], ["Si", 0.195, 0.2176, 0.1975], ["Si", 0.9712, 0.1954, 0.3092], ["O", 0.5328, 0.178, 0.1843], ["O", 0.8116, 0.4966, 0.1774], ["O", 0.9027, 0.7874, 0.512], ["O", 0.898, 0.1077, 0.2437], ["O", 0.6843, 0.5316, 0.7938], ["Si", 0.6034, 0.6006, 0.3149], ["O", 0.1134, 0.1667, 0.8697], ["Ba", 0.2162, 0.7067, 0.6043], ["O", 0.2703, 0.5955, 0.3721], ["Si", 0.537, 0.1586, 0.4366], ["Ba", 0.8218, 0.9957, 0.4213], ["Ba", 0.5762, 0.6569, 0.6122], ["O", 0.6694, 0.1521, 0.4217], ["O", 0.3946, 0.7478, 0.4733], ["O", 0.6352, 0.9424, 0.7781], ["Ba", 0.7753, 0.7085, 0.8861], ["Ba", 0.8102, 0.4054, 0.9516], ["O", 0.1043, 0.1666, 0.2856], ["Ba", 0.4405, 0.9446, 0.6237], ["O", 0.9488, 0.8523, 0.8774], ["N", 0.0062, 0.026, 0.0019], ["Ba", 0.4084, 0.3715, 0.2499], ["O", 0.9404, 0.837, 0.3112], ["O", 0.4267, 0.5407, 0.5063], ["O", 0.6893, 0.2785, 0.0851], ["O", 0.9648, 0.3987, 0.5555], ["Si", 0.0485, 0.155, 0.9838], ["Ba", 0.813, 0.2599, 0.5678], ["Si", 0.9693, 0.8925, 0.9999], ["O", 0.5027, 0.2832, 0.4018], ["N", 0.0667, 0.931, 0.4521], ["Si", 0.2482, 0.4961, 0.8217], ["Si", 0.1023, 0.9471, 0.583], ["Ba", 0.1022, 0.3094, 0.6847], ["O", 0.4993, 0.1458, 0.5651], ["O", 0.2333, 0.7776, 0.2622], ["O", 0.8141, 0.8578, 0.6939], ["Ba", 0.1963, 0.9672, 0.8167], ["Ba", 0.3219, 0.2143, 0.9351], ["N", 0.3138, 0.1615, 0.218], ["O", 0.1594, 0.5214, 0.729], ["O", 0.4785, 0.3223, 0.0405], ["O", 0.4367, 0.7671, 0.737], ["O", 0.9439, 0.1761, 0.4342], ["Ba", 0.5935, 0.1617, 0.7619], ["O", 0.2986, 0.3761, 0.8083], ["Ba", 0.1036, 0.42, 0.4073], ["Ba", 0.9137, 0.6938, 0.1699], ["O", 0.5501, 0.3732, 0.7492], ["Ba", 0.7287, 0.3063, 0.2861], ["N", 0.0412, 0.8542, 0.6678], ["Ba", 0.0987, 0.9523, 0.2235], ["O", 0.6088, 0.4848, 0.243], ["O", 0.8538, 0.8737, 0.063], ["O", 0.4734, 0.6294, 0.3135], ["Ba", 0.046, 0.4312, 0.1014], ["O", 0.2044, 0.5215, 0.9438], ["O", 0.1428, 0.1929, 0.0762], ["Si", 0.6954, 0.5454, 0.1526], ["O", 0.6622, 0.553, 0.0301], ["O", 0.7594, 0.0537, 0.6441], ["O", 0.4367, 0.9851, 0.1539], ["O", 0.4323, 0.7122, 0.9492], ["Si", 0.3893, 0.6287, 0.4212], ["O", 0.3508, 0.5837, 0.7957], ["O", 0.67, 0.6646, 0.2165], ["Ba", 0.2445, 0.6994, 0.0663], ["O", 0.2505, 0.7659, 0.8495], ["O", 0.6926, 0.443, 0.5971], ["Ba", 0.4137, 0.3542, 0.5892], ["O", 0.0838, 0.069, 0.6346], ["O", 0.385, 0.0453, 0.8246], ["O", 0.2231, 0.3018, 0.5231], ["Si", 0.433, 0.0945, 0.2288], ["O", 0.753, 0.3217, 0.7659], ["Si", 0.5689, 0.2298, 0.0654], ["Si", 0.006, 0.8105, 0.4226], ["O", 0.9533, 0.3188, 0.2704]]}, "structure_after_r2scan": {"lattice_angstrom": [[12.264, -0.215, 0.249], [-0.215, 12.26, -0.071], [0.249, -0.071, 12.656]], "sites_fractional": [["Ba", 0.8619, 0.5604, 0.5273], ["O", 0.2392, 0.9312, 0.5989], ["Ba", 0.4976, 0.498, 0.9223], ["Si", 0.7118, 0.9323, 0.6761], ["Ba", 0.8014, 0.0827, 0.0777], ["Si", 0.9234, 0.792, 0.6486], ["O", 0.9523, 0.2431, 0.9995], ["Ba", 0.0501, 0.663, 0.845], ["Si", 0.1718, 0.674, 0.3168], ["O", 0.0631, 0.8203, 0.0563], ["Si", 0.668, 0.4207, 0.7297], ["O", 0.2018, 0.3517, 0.2095], ["N", 0.4576, 0.0621, 0.3526], ["O", 0.6685, 0.611, 0.4275], ["O", 0.9058, 0.671, 0.6965], ["O", 0.5746, 0.1399, 0.9719], ["O", 0.6489, 0.8739, 0.5803], ["Ba", 0.2446, 0.1172, 0.4467], ["O", 0.1186, 0.5977, 0.2231], ["N", 0.0835, 0.6936, 0.4216], ["Si", 0.3706, 0.7141, 0.8287], ["Ba", 0.9345, 0.0325, 0.7763], ["O", 0.9139, 0.5896, 0.9747], ["Ba", 0.4365, 0.8532, 0.2924], ["Ba", 0.4937, 0.9381, 0.9412], ["Si", 0.1945, 0.2206, 0.1969], ["Si", 0.9654, 0.1927, 0.3127], ["O", 0.5317, 0.1812, 0.1808], ["O", 0.8129, 0.4912, 0.1721], ["O", 0.905, 0.7861, 0.5187], ["O", 0.8975, 0.1004, 0.2462], ["O", 0.6803, 0.5337, 0.8], ["Si", 0.612, 0.6028, 0.3192], ["O", 0.1174, 0.1667, 0.8739], ["Ba", 0.2126, 0.7044, 0.6028], ["O", 0.274, 0.599, 0.368], ["Si", 0.5341, 0.1546, 0.4287], ["Ba", 0.8163, 0.9868, 0.4283], ["Ba", 0.578, 0.6549, 0.6142], ["O", 0.6672, 0.1412, 0.4145], ["O", 0.3931, 0.7512, 0.4756], ["O", 0.642, 0.9446, 0.7868], ["Ba", 0.7733, 0.7131, 0.8922], ["Ba", 0.8088, 0.4066, 0.9477], ["O", 0.1003, 0.1727, 0.2865], ["Ba", 0.4458, 0.9408, 0.6091], ["O", 0.9555, 0.8528, 0.8796], ["N", 0.0029, 0.0277, 0.0068], ["Ba", 0.4108, 0.3723, 0.2533], ["O", 0.9447, 0.8325, 0.3192], ["O", 0.4217, 0.5417, 0.5051], ["O", 0.6926, 0.281, 0.0833], ["O", 0.9671, 0.3967, 0.5564], ["Si", 0.0503, 0.1565, 0.9874], ["Ba", 0.8065, 0.2596, 0.5652], ["Si", 0.9692, 0.8924, 0.0009], ["O", 0.5112, 0.2821, 0.3961], ["N", 0.0736, 0.9324, 0.4553], ["Si", 0.2492, 0.4949, 0.8146], ["Si", 0.1066, 0.9487, 0.5837], ["Ba", 0.1064, 0.3047, 0.6796], ["O", 0.4935, 0.1441, 0.5551], ["O", 0.2343, 0.7796, 0.2592], ["O", 0.8174, 0.8567, 0.7027], ["Ba", 0.199, 0.9679, 0.811], ["Ba", 0.3242, 0.2229, 0.93], ["N", 0.3094, 0.1616, 0.2216], ["O", 0.1602, 0.5207, 0.7278], ["O", 0.4807, 0.3258, 0.0428], ["O", 0.4419, 0.7738, 0.7359], ["O", 0.9392, 0.17, 0.4354], ["Ba", 0.5874, 0.1588, 0.7626], ["O", 0.2945, 0.3735, 0.7971], ["Ba", 0.1078, 0.4156, 0.4071], ["Ba", 0.9132, 0.6947, 0.1702], ["O", 0.5446, 0.3691, 0.7577], ["Ba", 0.7216, 0.3022, 0.284], ["N", 0.0441, 0.8547, 0.6687], ["Ba", 0.0911, 0.9584, 0.2226], ["O", 0.6098, 0.4843, 0.2488], ["O", 0.85, 0.8681, 0.0623], ["O", 0.4828, 0.6356, 0.3201], ["Ba", 0.037, 0.425, 0.1098], ["O", 0.2066, 0.5207, 0.9363], ["O", 0.1444, 0.193, 0.0784], ["Si", 0.6972, 0.5415, 0.1542], ["O", 0.6591, 0.551, 0.0373], ["O", 0.7666, 0.053, 0.6463], ["O", 0.4286, 0.9885, 0.1457], ["O", 0.4283, 0.7133, 0.9426], ["Si", 0.3911, 0.6308, 0.423], ["O", 0.3562, 0.5836, 0.7873], ["O", 0.6824, 0.6637, 0.2196], ["Ba", 0.2345, 0.6988, 0.0592], ["O", 0.2505, 0.7651, 0.8461], ["O", 0.685, 0.4469, 0.6044], ["Ba", 0.4225, 0.3535, 0.5873], ["O", 0.0878, 0.0718, 0.6357], ["O", 0.389, 0.0539, 0.8216], ["O", 0.2298, 0.3045, 0.5167], ["Si", 0.4289, 0.0959, 0.2246], ["O", 0.7513, 0.3255, 0.7637], ["Si", 0.5698, 0.2335, 0.063], ["Si", 0.0103, 0.8101, 0.4268], ["O", 0.9456, 0.3173, 0.2788]]}, "run_times": ["r²SCAN and HSE06 on the channel's crystal in our DFT code (8 atoms): 64 s on 16 vCPUs (AMD EPYC).", "melt, quench and vibrations of the glass with PET-MAD, 6 runs (105 atoms): 956 to 3,351 s each on 4 vCPUs (AMD EPYC, Intel Xeon).", "r²SCAN relaxation of the glass in our DFT code, 6 runs (105 atoms): 312 to 780 s each on 16 vCPUs (Intel Xeon).", "levels of the glass in our DFT code, once with HSE06 and twice with dielectric-dependent PBE0, 6 runs (105 atoms): 253 to 724 s each on 16 vCPUs (AMD EPYC, Intel Xeon).", "melt and quench of the insulator on the channel with PET-MAD, 10 runs (251 atoms): 572 to 1,779 s each on 16 vCPUs (AMD EPYC, Intel Xeon).", "r²SCAN relaxation of the stack in our DFT code, 10 runs (251 atoms): 363 to 861 s each on 16 vCPUs (AMD EPYC, Intel Xeon)."]}